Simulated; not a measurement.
{"formula": "Mg3Ni2Sn2", "space_group": "R-3m", "property": "Bader charges", "method": {"name": "r²SCAN, with Bader's analysis of the density", "program": "our DFT code", "known_error": "In our tests on over 100 crystals, our DFT code's and VASP's mean charges of an element differed by 0.01 e in the median, and by about 0.3 e at most, in perchlorates, where our DFT code's match a calculation with all the electrons."}, "notes": ["Sites are numbered by element in the order of the structure's list, and are given only where an element's atoms differ by 0.05 e or more.", "A Bader charge is not an oxidation state: in a salt it's usually smaller, and in an alloy it also counts how the atoms share the space.", "Our own script averages the atoms' charges, and gives any maximum of the density on a bond between two like atoms of a non-metal or metalloid to those atoms.", "Electrons between the atoms, as in an electride, count as an atom's unless the density has a maximum there.", "The values leave out spin–orbit coupling."], "values": {"mean_charges_e": {"Mg": 1.53, "Ni": -1.44, "Sn": -0.85}, "charges_of_unlike_sites_e": {"Mg1": 1.6, "Mg2": 1.49}, "mean_basin_volumes_Å3": {"Mg": 6.6, "Ni": 23.4, "Sn": 28.7}}, "structure": {"cell": {"a": 4.462, "c": 21.577}, "sites": [["Mg", "3a", 0, 0, 0], ["Mg", "6c", 0, 0, 0.1351], ["Ni", "6c", 0, 0, 0.2609], ["Sn", "6c", 0, 0, 0.4001]], "relaxed_in": "r²SCAN", "starting_structure": "a calculated one from the Alexandria database"}, "ground_state": {"method": "r²SCAN", "program": "our DFT code", "energy_above_hull_meV_per_atom": 70, "magnetic_order": "none"}, "run_times": {"this_property": ["Our DFT code, r²SCAN single point with Bader charges (7 atoms, 864 k-points): 18 s on 4 vCPUs (AMD EPYC)."]}}